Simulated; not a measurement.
{"formula": "Ca2Au4ZnAl3", "space_group": "P-4m2", "property": "Mössbauer parameters", "of": {"nucleus": "197Au"}, "method": {"name": "r²SCAN", "program": "dft", "known_error": "Those of linear gold(I) were 11 to 38% too small, and those of square-planar gold(III) up to 1.9 mm/s off, most of all where the measured one is near zero."}, "notes": ["Spin–orbit coupling is left out, which can move the gradients at and beside Au. In our tests it moved some heavy elements' by next to nothing, and Bi's in Bi₂Se₃ by over half.", "The line was fitted to shifts from −1.47 to +2.45 mm/s, so one outside that range may be further off."], "caution": "Some of these results are doubtful; see the notes after them.", "structure": {"cell": {"a": 4.416, "c": 10.337}, "sites": [["Ca", "2g", 0, 0.5, 0.25], ["Au", "1a", 0, 0, 0], ["Au", "1b", 0.5, 0.5, 0], ["Au", "2g", 0, 0.5, 0.6323], ["Zn", "1c", 0.5, 0.5, 0.5], ["Al", "1d", 0, 0, 0.5], ["Al", "2g", 0, 0.5, 0.8728]], "relaxed_in": "r²SCAN", "starting_structure": "a calculated one from the Alexandria database"}, "values": {"sites": {"Au1": {"isomer_shift_mm_per_s": null, "quadrupole_splitting_mm_per_s": 0.25, "Vzz_1e21_V_per_m2": 2.39, "asymmetry": 0, "Vzz_axis": "along c"}, "Au2": {"isomer_shift_mm_per_s": null, "quadrupole_splitting_mm_per_s": 0.28}, "Au3": {"isomer_shift_mm_per_s": null, "quadrupole_splitting_mm_per_s": 0.92, "Vzz_1e21_V_per_m2": 7.93, "asymmetry": 0.76, "Vzz_axis": "at right angles to c"}}}, "ground_state": {"method": "r²SCAN", "program": "dft", "energy_above_hull_meV_per_atom": 11, "magnetic_order": "none"}, "notes_on_the_results": {"notes": ["The parameters are for atoms at rest. Velocities are for the γ ray of 77.3 keV. The splitting has the sign of eQVzz, for the ground level's tabulated quadrupole moment Q of +547 mb (Stone, IAEA, INDC(NDS)-0833, 2021). A site's number counts its element's sites in the structure's order.", "At Au1 the isomer shift comes out as +4.53 mm/s.", "At Au2 the isomer shift comes out as +4.50 mm/s.", "At Au2, a coarser mesh of k-points changes the quadrupole splitting by 0.08 mm/s.", "So its gradient, in 10²¹ V/m², isn't given as a value: Vzz = +2.67 along c and η = 0.", "At Au3 the isomer shift comes out as +5.75 mm/s.", "By Löwdin's projections in the DFT code, Au1's d orbitals hold 9.62 electrons, and dxy + dx²−y² − (dxz + dyz)/2 − dz² is 0.00, with z along the axis of Vzz; Au2's d orbitals hold 9.62 electrons, and dxy + dx²−y² − (dxz + dyz)/2 − dz² is 0.00, with z along the axis of Vzz; Au3's d orbitals hold 9.64 electrons, and dxy + dx²−y² − (dxz + dyz)/2 − dz² is −0.05, with z along the axis of Vzz. These counts move charge from anions to cations, so they compare only between sites with like neighbours, and to about 0.03 electron. A positive imbalance makes Vzz more positive, but uneven p orbitals, which aren't counted, often outweigh it.", "The isomer shift is against a source in Pt, from the density at the nucleus by a straight line that is fitted to the measured shifts of 12 sites. It misses those by nearly a fifth of their range, so the shift isn't given as a value."]}, "run_times": {"this_property": ["r²SCAN single point with electric field gradients (10 atoms, 1,960 k-points): 2.2 min on 4 vCPUs (Intel Xeon).", "r²SCAN single point with electric field gradients on a coarser k-mesh as a check (10 atoms, 968 k-points): 1.7 min on 4 vCPUs (Intel Xeon).", "r²SCAN single point (10 atoms, 432 k-points): 34 s on 4 vCPUs (AMD EPYC).", "Together these used 18 vCPU-minutes."]}}